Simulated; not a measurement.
{"formula": "Ga2AsP", "space_group": "P-4m2", "property": "dielectric response", "method": {"name": "r²SCAN perturbation theory, at 0 K", "program": "dft", "known_error": "In our tests against measurements, in r²SCAN, electronic permittivities of main-group and closed-shell compounds were typically 4% too high (65 crystals), and static ones under 20 were 4% off (85, mostly measured at room temperature)."}, "notes": ["The indices and the reflectance, at normal incidence, hold well below the gap and above the vibrations, and the polarisability is by Clausius and Mossotti's relation.", "Tensors have x along a and y in the plane of a and b, and a Born tensor is that of the atom at its site's listed position, with a row for each direction of the field.", "The listed frequencies are harmonic, at Γ and transverse, with each degenerate set given once. Stability away from Γ wasn't calculated.", "The static permittivity is for a cell that keeps its shape, so it leaves out any part from a piezoelectric strain.", "The remaining notes are on the crystal's structure and ground state.", "The gap in r²SCAN is typically 20 to 30% too narrow, by our tests."], "caution": "Some of these results are doubtful; see the notes after them.", "structure": {"cell": {"a": 3.929, "c": 5.559}, "sites": [["Ga", "2g", 0, 0.5, 0.2585], ["As", "1a", 0, 0, 0], ["P", "1c", 0.5, 0.5, 0.5]], "relaxed_in": "r²SCAN", "starting_structure": "an ordered model of a disordered alloy, made by putting other elements into a structure from the Materials Project or the Crystallography Open Database and relaxing it with the learned potential PET-OMat"}, "values": {"static_permittivity": 12.3, "electronic_permittivity": 10.3, "ionic_permittivity": 2.01, "refractive_index": 3.21, "principal_refractive_indices": [3.213, 3.214, 3.214], "birefringence": 0.0, "reflectance_below_the_gap": 0.276, "electronic_polarisability_Å3_per_formula_unit": 15.5, "static_permittivity_tensor": [[12.3, 0, 0], [0, 12.3, 0], [0, 0, 12.3]], "electronic_permittivity_tensor": [[10.3, 0, 0], [0, 10.3, 0], [0, 0, 10.3]], "born_charges_e": [{"site": "Ga", "mean": 2.15, "tensor": [[2.13, 0, 0], [0, 2.16, 0], [0, 0, 2.15]]}, {"site": "As", "mean": -2.0, "tensor": [[-1.94, 0, 0], [0, -1.94, 0], [0, 0, -2.1]]}, {"site": "P", "mean": -2.3, "tensor": [[-2.34, 0, 0], [0, -2.34, 0], [0, 0, -2.2]]}], "infrared_active_frequencies_cm-1": [95, 255, 265, 347, 350], "permittivity_that_each_adds": [0.0, 0.26, 0.49, 0.85, 0.4], "other_optical_frequencies_cm-1": [244], "highest_polar_longitudinal_frequency_cm-1": 371}, "ground_state": {"method": "r²SCAN", "program": "dft", "energy_above_hull_meV_per_atom": 8, "magnetic_order": "none"}, "notes_on_the_results": {"notes": ["The k-mesh may be coarse for the vibrations. It wasn't refined further, since a small error in their forces would change the static permittivity by under 4%.", "Of the 2.01 that the ions add to the mean permittivity, 0.85 comes from the vibration at 347 cm⁻¹ (kinetic energy 75% P and 25% Ga), 0.49 from that at 265 cm⁻¹ (52% As and 47% Ga) and 0.40 from that at 350 cm⁻¹ (82% P and 18% Ga). The lowest vibration that adds 0.1 or more is at 255 cm⁻¹ (69% As and 26% Ga), and adds 0.26. The polar vibrations' mean frequency, weighted by what each adds and taken over inverse squares, is 307 cm⁻¹.", "The lowest optical vibration's kinetic energy is 71% Ga, 17% As and 12% P, and the highest one's 82% P and 18% Ga."]}, "run_times": {"this_property": ["r²SCAN DFPT Γ-point phonons, permittivity and Born charges with their ground state (4 atoms, 245 k-points, 1,183-point k-mesh for the density and further k-points of its own for the field's response): 41 s on 4 vCPUs (AMD EPYC)."]}}